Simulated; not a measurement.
{"property": "XPS core-level shifts at a defect", "host": "Hf₀.₅Zr₀.₅O₂ in hafnia's polar orthorhombic form, with Hf and Zr in alternate (001) planes", "formula": "HfZrO4", "space_group": "Pc", "defect": "Al on a site of Hf next to Y on a site of Hf", "symbol": "Al_Hf–Y_Hf(-2)", "charge": -2, "series": ["Core-level shifts of Al in Hf₀.₅Zr₀.₅O₂ in hafnia's polar orthorhombic form, with Hf and Zr in alternate (001) planes", "Core-level shifts of Y in Hf₀.₅Zr₀.₅O₂ in hafnia's polar orthorhombic form, with Hf and Zr in alternate (001) planes", "Core-level shifts of the host's atoms around a guest on a site of Hf next to Y on a site of Hf in Hf₀.₅Zr₀.₅O₂ in hafnia's polar orthorhombic form, with Hf and Zr in alternate (001) planes"], "method": "Every value is calculated by DFT, and not measured, in the plane-wave PAW program VASP 6.6.1. The cell has 144 sites, on a lattice from r²SCAN in our DFT code, with one mean-value k-point, a cutoff of 410 eV and the PAW files Al_GW, Hf_sv_GW, O, Y_sv and Zr_sv. The start is the lowest state of this charge in an earlier search of many sites, shapes and spins, in r²SCAN and HSE06. Its relaxation is in the meta-GGA r²SCAN, as a closed shell. That state's bonds, charges and core levels are used to choose at most three atoms, within 5.5 Å of the defect. On that structure, r²SCAN, the screened hybrid HSE06 and the GGA PBEsol give each one's binding energy as the difference of two total energies (ΔSCF), without and with a whole core hole. Its electron leaves the cell, the valence electrons relax, and the atoms and the other core electrons are held. The hole has no spin, and there is no spin–orbit coupling. Such an energy holds a constant of the PAW file, so only its shift is given, from a reference in the same supercell. Our own code aligns each cell with the perfect one by its far atoms' core levels, and takes out the potential of a charged defect's images, as Kumagai and Oba's point charges (Phys. Rev. B 89, 195205) in the crystal's calculated static permittivity. Bader charges are from critic2, with the smooth valence density summed in the whole density's basins, so they can differ from all-electron ones. The warm-ups start from neutral atoms' density, which in a charged cell draws a harmless warning from VASP's mixer (BRMIX).", "definitions": "A positive shift is to a higher binding energy. It's that between two peaks of one sample, with one Fermi level, in the limit of few defects. A defect that moves the Fermi level also moves all the peaks together, which isn't counted. A charged defect's own potential is counted, with no screening by free carriers or by a nearby defect of the other sign. The initial-state part is from the Kohn–Sham core level in the ground state, and the screening part is the rest, which is negative where the electrons screen the hole better than at the reference. The final state is the one that an SCF with a closed shell reached, and there are no satellites, widths or intensities. Few atoms lie beside a dilute defect, so a shift doesn't show that its peak could be seen. A small v is a vacancy.", "lab_check": "This method missed its lab check, whose mark was a mean miss of 25%. On 36 shifts of a host's atom with one or two known bonds changed, r²SCAN's mean miss was 0.63 eV, or 56% of the measured shifts' mean size (59% in HSE06 and 52% in PBEsol). Of the 34 that were measured at 0.3 eV or more, it gave 33 the right sign and 1 almost no shift, but it gave the smaller shift of Si–H in silicon the wrong sign. All are lines of O, C, Si, Ge or As, so no metal's line was checked, and none was measured at a lone defect in a bulk crystal. They are of the same bond at a surface, at an interface or in a film, where its strain, screening and charge differ. Our shift was too large in 13 of the 14 where our defect was charged (mostly O–H), and too small in 15 of the 22 where it was neutral. On 6 shifts between two forms of a guest, mostly in heavily doped or implanted samples, r²SCAN's mean miss was 2.55 eV (89%), with every sign right. Most of that miss is from two shifts in SiO₂ between forms of opposite charge, which it made about 2.5 times too large.", "known_error": "In our tests in r²SCAN, a cell about twice as large moved 35 shifts at 16 charged defects by a mean 0.02 eV (1.5% of their mean size) and at most 0.08, and 12 shifts at 6 neutral ones by a mean 0.04 eV (6%) and at most 0.15, at a deep defect in silicon. A cutoff of 600 eV with harder PAW files for the light elements moved 20 shifts by a mean 0.01 eV (0.7%). Like atoms' core levels in the perfect cells differ by up to 0.04 eV, and mostly by under 0.01, so a shift of under 0.1 eV means little. Searching 61 defects again, with three times the random moves, found a lower state at 7 of their 183 stable charges (4%).", "notes": ["In our tests on a few gas molecules, the frozen core of this PAW file for Al put two Al 2p shifts a mean 0.15 eV (12%) off all-electron ΔSCF's in PySCF."], "lines": [{"line": "Al 2p", "atom": "Al1", "which": "the defect's own Al", "neighbours_in_r²SCAN": "6 O at 1.90 to 2.05 Å", "Bader_charge_in_r²SCAN_e": 2.52, "against": "the line of Al_Hf(-1) in the same crystal", "shift_eV": {"r²SCAN": -0.24, "HSE06": -0.26, "PBEsol": -0.23}, "agreement_between_methods": "The three methods agree on the sign. They span 0.03 eV, or 12% of their mean size.", "parts_in_r²SCAN_eV": {"initial_state": -0.25, "screening": 0.01}, "alignment_and_images_included_in_r²SCAN_eV": -0.17, "reference_sites_in_r²SCAN": [{"neighbours": "6 O at 1.89 to 2.12 Å", "Bader_charge_e": 2.52}]}, {"line": "Y 3d", "atom": "Y2", "which": "the defect's own Y", "neighbours_in_r²SCAN": "7 O at 2.16 to 2.45 Å", "Bader_charge_in_r²SCAN_e": 2.23, "against": "the line of Y_Hf(-1) in the same crystal", "shift_eV": {"r²SCAN": -0.04, "HSE06": -0.04, "PBEsol": -0.05}, "agreement_between_methods": "The three methods agree that it's within 0.1 eV of zero. They span 0.01 eV.", "parts_in_r²SCAN_eV": {"initial_state": -0.02, "screening": -0.02}, "alignment_and_images_included_in_r²SCAN_eV": -0.21, "reference_sites_in_r²SCAN": [{"neighbours": "7 O at 2.16 to 2.35 Å", "Bader_charge_e": 2.24}]}, {"line": "O 1s", "atom": "O6", "which": "the O whose bonds the defect changes most, or one of several such, which is on or near a site of its own, 2.0 Å from the nearest part of the defect", "neighbours_in_r²SCAN": "1 Al at 2.00 Å, 2 Zr at 2.08 to 2.22 Å and 1 Y at 2.45 Å", "Bader_charge_in_r²SCAN_e": -1.43, "against": "the line of O on the same kind of site in the perfect crystal", "shift_eV": {"r²SCAN": -0.7, "HSE06": -0.75, "PBEsol": -0.68}, "shift_from_the_mean_line_of_all_its_sites_eV": {"r²SCAN": -0.47, "HSE06": -0.5, "PBEsol": -0.45}, "agreement_between_methods": "The three methods agree on the sign. They span 0.07 eV, or 10% of their mean size.", "parts_in_r²SCAN_eV": {"initial_state": -0.73, "screening": 0.03}, "alignment_and_images_included_in_r²SCAN_eV": -0.39, "reference_sites_in_r²SCAN": [{"share": 0.25, "neighbours": "2 Hf at 2.12 to 2.24 Å and 2 Zr at 2.15 to 2.26 Å", "Bader_charge_e": -1.34, "shift_from_the_mean_eV": 0.21}, {"is_this_atom's": true, "share": 0.25, "neighbours": "2 Hf at 2.13 to 2.25 Å and 2 Zr at 2.13 to 2.26 Å", "Bader_charge_e": -1.34, "shift_from_the_mean_eV": 0.23}, {"share": 0.25, "neighbours": "2 Hf at 2.04 to 2.13 Å and 1 Zr at 2.17 Å", "Bader_charge_e": -1.32, "shift_from_the_mean_eV": -0.22}, {"share": 0.25, "neighbours": "2 Zr at 2.04 to 2.16 Å and 1 Hf at 2.13 Å", "Bader_charge_e": -1.32, "shift_from_the_mean_eV": -0.22}]}], "structure_in_r²SCAN": {"shape": "One Al lies on a 7-fold site of Hf, with 6 O at 1.90 to 2.05 Å. One Y lies on a 7-fold site of Hf, with 7 O at 2.16 to 2.45 Å. Those two atoms are 3.45 Å apart.", "largest_force_eV_per_Å": 0.03, "triplet_above_the_closed_shell_at_this_structure_and_k_point_eV": 4.59, "nearest_and_most_shifted_atoms": {"columns": "atom, x, y and z (Å from the defect's middle), Bader charge (e), and initial-state shift (eV; Al 2p, Hf 4f, O 1s, Y 3d and Zr 3d) from its own site in the perfect crystal, or for one of the defect's own atoms from its reference", "rows": ["Al1 -1.190 1.249 0.073 +2.52 -0.25", "Y2 1.190 -1.248 -0.072 +2.23 -0.02", "O3 -0.839 2.174 1.693 -1.40 -0.53", "O4 -2.227 2.632 -0.760 -1.43 -0.45", "O5 0.362 2.150 -0.743 -1.39 -0.46", "O6 -0.544 -0.036 -1.314 -1.43 -0.73", "O7 -0.174 -0.095 1.211 -1.40 -0.66", "O8 -2.693 0.214 1.013 -1.41 -0.51", "O9 0.299 -3.014 -0.933 -1.34 -0.53", "O10 1.830 -2.250 1.862 -1.33 -0.44", "O11 2.372 0.188 -1.387 -1.37 -0.50", "O12 3.060 -2.315 -0.882 -1.33 -0.49", "O13 2.565 0.166 1.231 -1.35 -0.44", "O14 -3.173 -0.089 -1.521 -1.27 -0.83", "O15 -0.792 -2.873 1.631 -1.34 -0.20", "Zr16 0.952 1.131 2.455 +2.65 -0.37", "Hf17 -4.013 -1.234 -0.107 +2.64 -0.51"]}, "references": {"Al_Hf(-1)": "One Al lies on a 7-fold site of Hf, with 6 O at 1.89 to 2.12 Å.", "Y_Hf(-1)": "One Y lies on a 7-fold site of Hf, with 7 O at 2.16 to 2.35 Å."}, "primitive_cell_Å": ["0.0000 5.0511 0.0000", "-0.0077 0.0000 5.0781", "5.2654 0.0000 -0.0080"], "supercell_matrix": [[-2, 1, -1], [1, -2, -1], [-1, -2, 1]], "nearest_image_Å": 12.5}, "run_times": ["r²SCAN relaxation in VASP, with core levels and a triplet's single point, 3 runs (144 atoms): 928 to 1,181 s each on 16 vCPUs (AMD EPYC, Intel Xeon).", "r²SCAN relaxation of the perfect cell in VASP, with core levels (144 atoms): 748 s on 16 vCPUs (AMD EPYC).", "r²SCAN single point in VASP, and its Bader charges in critic2, 4 runs (144 atoms): 177 to 247 s each on 16 vCPUs (AMD EPYC, Intel Xeon).", "r²SCAN single points without a core hole and with each, in VASP, from a semilocal warm-up, 4 runs (144 atoms): 366 to 1,231 s each on 16 vCPUs (AMD EPYC).", "HSE06 single point without a core hole, in VASP, from a semilocal warm-up, 4 runs (144 atoms): 1,276 to 1,790 s each on 16 vCPUs (AMD EPYC, Intel Xeon).", "HSE06 single point with a core hole, in VASP, from a semilocal warm-up, 9 runs (144 atoms): 953 to 1,604 s each on 16 vCPUs (AMD EPYC, Intel Xeon).", "PBEsol single points without a core hole and with each, in VASP, from a semilocal warm-up, 4 runs (144 atoms): 247 to 688 s each on 16 vCPUs (AMD EPYC, Intel Xeon).", "PBEsol single point without a core hole, in VASP, from a semilocal warm-up (144 atoms): 122 s on 16 vCPUs (AMD EPYC)."]}